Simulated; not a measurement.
{"formula": "TiTaPdAu", "space_group": "P4mm", "property": "relaxed structure and formation energy", "method": {"name": "r²SCAN", "program": "our DFT code", "known_error": "On alloys and other crystals with few anions or none in our tests, it missed measured formation enthalpies by 0.05 eV per atom and volumes by 1.5% on average. Its competing phases and elements may have used any of our builds. Put on one zero, their energies agreed within 0.13 meV per atom in nine of ten, but about one magnetic run in fifty ended in another state."}, "notes": ["A learned potential took the relaxation's first steps, and DFT finished it. No distortion of lower symmetry was looked for, except any that an order of spins or orbitals brings, so the crystal may be unstable against one.", "The values with spin–orbit coupling rest on a further run, with no atom moved. All the others leave it out. In our tests on six compounds, our DFT code and VASP differed by 0.01 eV per atom on average in the coupling's effect on the formation energy.", "The hull is built from a list of measured and predicted phases of these elements, in the same method. Most of those were relaxed by a learned potential and then loosely by DFT, which in a few left the potential's cell as it was.", "In our tests the cohesive energies of 22 transition metals missed by 0.4 eV per atom on average, and a compound carries its elements' errors in proportion.", "The states at the Fermi level are averaged over about 0.1 eV.", "Our list of phases has no other structure of this formula, so none was compared."], "structure": {"cell": {"a": 3.285, "c": 6.121}, "sites": [["Ti", "1a", 0, 0, 0], ["Ta", "1b", 0.5, 0.5, 0.2779], ["Pd", "1a", 0, 0, 0.5035], ["Au", "1b", 0.5, 0.5, 0.7718]], "relaxed_in": "r²SCAN", "before_relaxation": {"source": "a calculated one from the Alexandria database", "space_group": "P4mm", "cell": {"a": 3.302, "c": 6.181}, "sites": [["Ti", "1a", 0, 0, 0], ["Ta", "1b", 0.5, 0.5, 0.2728], ["Pd", "1a", 0, 0, 0.4995], ["Au", "1b", 0.5, 0.5, 0.7702]]}}, "values": {"formation_energy_eV_per_atom": -0.43, "energy_above_hull_meV_per_atom": 45, "cohesive_energy_eV_per_atom": 5.47, "band_gap_eV": 0.0, "states_at_fermi_level_per_eV_per_atom": 0.42, "unenhanced_sommerfeld_coefficient_mJ_per_K2_per_mol_of_atoms": 1.0, "density_g_per_cm3": 13.38, "volume_Å3_per_atom": 16.52, "magnetic_order": "none", "formation_energy_with_spin_orbit_eV_per_atom": -0.447, "band_gap_with_spin_orbit_eV": 0.0, "states_at_fermi_level_with_spin_orbit_per_eV_per_atom": 0.43, "dimensions_of_bonding": 3, "is_polar": true, "nearest_neighbours_Å": {"Ta–Pd": 2.7, "Ti–Au": 2.71}, "neighbours": {"Ti": "4 Au at 2.71 Å, 4 Ta at 2.88 Å, 2 Pd at 3.04 and 3.08 Å and 4 Ti at 3.29 Å", "Ta": "4 Pd at 2.70 Å, 4 Ti at 2.88 Å, 2 Au at 3.02 and 3.10 Å and 4 Ta at 3.29 Å", "Pd": "4 Ta at 2.70 Å, 4 Au at 2.84 Å and 2 Ti at 3.04 and 3.08 Å", "Au": "4 Ti at 2.71 Å, 4 Pd at 2.84 Å and 2 Ta at 3.02 and 3.10 Å"}, "shortest_distances_of_other_pairs_Å": {"Pd–Pd": 3.29, "Au–Au": 3.29}, "lowest_mixture_of_other_formulas": [{"formula": "TiPdAu", "space_group": "I4mm", "share_of_atoms": 0.75, "formation_energy_eV_per_atom": -0.63, "structure_is_from": "Alexandria"}, {"formula": "Ta", "space_group": "P-42_1m", "share_of_atoms": 0.25, "formation_energy_eV_per_atom": -0.01, "lies_below_the_elements_reference": true, "structure_is_from": "the Materials Project"}], "energy_above_that_mixture_meV_per_atom": 45}, "notes_on_the_results": {"notes": ["The formation energy is relative to ω-Ti (lower in r²SCAN than its usual form), bcc Ta, fcc Pd (ferromagnetic in r²SCAN, unlike the real metal; the moments lower that metal by about 10 meV per Pd atom) and fcc Au.", "No lower state came from starting with parallel or opposed spins."]}, "run_times": {"relaxation_and_ground_state": ["The learned potential PET-MAD, first guess at the structure, which DFT may not use (4 atoms): 16 s on 4 vCPUs (AMD EPYC).", "Our DFT code, r²SCAN single point, 10 runs: from 5 s (4 atoms, 512 k-points, light settings) to 26 s (8 atoms, 256 k-points, spin-polarised, light settings) on 4 vCPUs (AMD EPYC), summing to 2.2 min.", "Our DFT code, r²SCAN relaxation (4 atoms, 576 k-points, 5 steps): 15 s on 4 vCPUs (AMD EPYC).", "Our DFT code, r²SCAN relaxation (4 atoms, 3,150 k-points, 7 steps): 18 s on 16 vCPUs (AMD EPYC).", "Our DFT code, r²SCAN single point with band energies (4 atoms, 648 k-points, bands at 288 k-points): 14 s on 4 vCPUs (AMD EPYC).", "Our DFT code, r²SCAN single point with density of states (4 atoms, 2,250 k-points): 15 s on 4 vCPUs (AMD EPYC).", "Our DFT code, r²SCAN+SOC single point with density of states (4 atoms, 2,250 k-points): 23 s on 16 vCPUs (AMD EPYC).", "Together these used 24 vCPU-minutes."]}}